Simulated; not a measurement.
{"formula": "MgTi2MnIr2Ga2", "space_group": "P-4m2", "property": "Mössbauer parameters", "of": {"nucleus": "193Ir"}, "method": {"name": "r²SCAN", "program": "dft", "known_error": "These runs use the DFT code's usual PAW data, as the ground state did."}, "notes": ["The hyperfine field rests on the calculated magnetic order, leaves out its orbital and dipolar parts, which can be as large, and isn't given as a value. It has hardly been tested at this nucleus, and may be several times off.", "Spin–orbit coupling is left out, which can move the gradients at and beside Ir. In our tests it moved some heavy elements' by next to nothing, and Bi's in Bi₂Se₃ by over half.", "The gradients are those of the magnetic state, whose order, uneven filling of the orbitals or slight distortion can give a site a gradient or an asymmetry that the structure's symmetry forbids.", "The remaining notes are on the crystal's structure and ground state.", "r²SCAN can give a metal moments that are too large, or that the real one lacks, and can choose the wrong order."], "values": {"sites": {"Ir1": {"isomer_shift_mm_per_s": 0.56, "quadrupole_splitting_mm_per_s": 0.51, "Vzz_1e21_V_per_m2": 3.3, "asymmetry": 0, "Vzz_axis": "along c", "contact_hyperfine_field_T": null}, "Ir2": {"isomer_shift_mm_per_s": 0.75, "quadrupole_splitting_mm_per_s": -0.57, "Vzz_1e21_V_per_m2": -3.73, "asymmetry": 0, "Vzz_axis": "along c", "contact_hyperfine_field_T": null}}, "mean_isomer_shift_mm_per_s": 0.66}, "structure": {"cell": {"a": 4.417, "c": 6.033}, "sites": [["Mg", "1a", 0, 0, 0], ["Ti", "2g", 0, 0.5, 0.2566], ["Mn", "1c", 0.5, 0.5, 0.5], ["Ir", "1b", 0.5, 0.5, 0], ["Ir", "1d", 0, 0, 0.5], ["Ga", "2g", 0, 0.5, 0.7451]], "relaxed_in": "r²SCAN", "starting_structure": "a calculated one from the Open Quantum Materials Database"}, "ground_state": {"method": "r²SCAN", "program": "dft", "energy_above_hull_meV_per_atom": 35, "magnetic_order": "antiferromagnetic"}, "notes_on_the_results": {"notes": ["The parameters are for atoms at rest. Velocities are for the γ ray of 73 keV. The splitting has the sign of eQVzz, for the ground level's tabulated quadrupole moment Q of +751 mb (Stone, IAEA, INDC(NDS)-0833, 2021). A site's number counts its element's sites in the structure's order.", "At Ir1 the calculation gives a contact hyperfine field of zero.", "At Ir2 the calculation gives a contact hyperfine field of zero.", "By Löwdin's projections in the DFT code, Ir1's d orbitals hold 8.09 electrons, and dxy + dx²−y² − (dxz + dyz)/2 − dz² is +0.06, with z along the axis of Vzz; Ir2's d orbitals hold 8.06 electrons, and dxy + dx²−y² − (dxz + dyz)/2 − dz² is −0.04, with z along the axis of Vzz. These counts move charge from anions to cations, so they compare only between sites with like neighbours, and to about 0.03 electron. A positive imbalance makes Vzz more positive, but uneven p orbitals, which aren't counted, often outweigh it.", "The isomer shift is against Ir metal, from the density at the nucleus by a straight line that is fitted to the measured shifts of 7 sites. So few sites make the known error itself unsure, and five of them are complex ions, which we calculated in salts of our own choice."]}, "run_times": {"this_property": ["r²SCAN single point with electric field gradients (16 atoms, 800 k-points, spin-polarised): 99 s on 16 vCPUs (Intel Xeon).", "r²SCAN single point with electric field gradients on a coarser k-mesh as a check (16 atoms, 392 k-points, spin-polarised): 3.9 min on 4 vCPUs (Intel Xeon).", "r²SCAN single point (16 atoms, 400 k-points, spin-polarised): 31 s on 16 vCPUs (AMD EPYC).", "Together these used 50 vCPU-minutes."]}}